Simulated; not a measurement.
{"reaction": "[SiO₂(OH)₂]²⁻ + C₆H₅NO₂ ⇌ [SiO₂(C₆H₄NO₂)(OH)]²⁻ + H₂O", "what": "Exchange of hydroxide, oxide or water for C₆H₅NO₂, to give Si(IV) with 1 × picolinate, at a net charge of −2", "ligand": {"name": "picolinate", "as_a_neutral_molecule": "C₆H₅NO₂", "SMILES_without_its_movable_protons,_and_with_its_donors_numbered": "[n:1]1ccccc1C([O-:2])=[O:3]"}, "about": "An equilibrium in water at 25 °C and infinite dilution, of the sort that decides what wet etches, cleans and polishes dissolve and keep in solution. A complex here has one central atom, and is given in its lowest form found, with whatever number of bound waters that has. Ions and ligands are crossed to fill series, so many of these species would really precipitate, polymerise or react further, or form too slowly to be seen, and none of that is considered.", "series": ["Exchange of hydroxide, oxide or water for C₆H₅NO₂, to give M(IV) with 1 × picolinate, at a net charge of −2", "Exchange of hydroxide, oxide or water for L, with a charge of 0, to give Si(IV) with 1 × L, at a net charge of −2", "Exchange of hydroxide, oxide or water for C₆H₅NO₂, to give Si(IV) with n × picolinate, at a net charge of −2", "Exchange of hydroxide, oxide or water for C₆H₅NO₂, to give Si(IV) with 1 × picolinate, at a net charge of q"], "method": {"solvent": "There are two models of the water, both inside a continuum. The fuller one gives each solute 12 explicit outer waters, beyond any that are bound to its centre. The other has no outer waters. The continuum has no hydrogen bonds, and hydrates small or highly charged ions too weakly, so without outer waters a reaction that neutralises charge is often too favourable by many powers of ten.", "structures": "The learned potential OrbMol-v2, with a cheap continuum and corrections from DFT, searched the number of bound waters, the donors, the protons' places, the shape and the conformation. The lowest forms were then relaxed in B3LYP-D4 by PySCF, in C-PCM water with SMD's radii, with def2-SVP on H to F, def2-TZVP on heavier atoms (less the main groups' f functions), and diffuse functions on N, chalcogens and halogens. They were ranked by their free energy in ωB97M-V, the main method, less 8 kJ/mol for each bound water, which is our estimate of its gain from outer waters. The lowest was given outer waters, as were any close second and any likely form with one or two more bound waters, which may last only among outer ones. The lowest of those was then taken, by that method and the potential's vibrations, or by DFT's own where those were in doubt. It's used in every method. The model with no outer waters uses the form from which that cluster was begun, which needn't be its own lowest. Except under its clusters, a species is described below as it is with no outer waters.", "outer_waters": "The learned potential searched about 250 arrangements of the outer waters on that form, and B3LYP-D4 relaxed the whole of the likeliest cluster in which the solute keeps its protons and ligands. Its vibrations are from one-sided differences of DFT's forces, less the potential's estimate of their anharmonic error. A solute X has the chemical potential of X(H₂O)₁₂, less that of (H₂O)₁₂ at a twelfth of the liquid's concentration. One minimum so stands for the liquid's many arrangements. Bound waters may come off as it relaxes, which leaves more than 12 outer ones, and those further ones are subtracted at water's own chemical potential. The solute's conformation isn't searched again among the waters, so it may keep an inner hydrogen bond that they would really open. A free ligand, or an ion with only water's ligands, usually has the mean of two or three independent searches. Any CCSD(T) value with outer waters is ωB97M-V's, plus what CCSD(T) changes in the reaction without them, in which each proton is for this counted as H₃O⁺ less H₂O. There is none if a species has another form among the waters.", "free_energies": "All methods share the terms for nuclear motion: a rigid rotor with B3LYP-D4's unscaled harmonic vibrations, from differences of its forces, with Grimme's free-rotor entropy for modes under about 100 cm⁻¹. Small imaginary wavenumbers, which waters' nearly free turns often give, count as real. The terms include the spin's multiplicity and the symmetry number, which for a complex and its clusters is that of its donors on the nearest ideal polyhedron, halved if it's chiral and its ligand isn't. A linear complex has the whole molecule's, if that is larger. Other forms, conformers and orbital degeneracy aren't counted. Solutes are at 1 mol/L, and water is the pure liquid.", "energies": "Final energies are single points by PySCF, in the def2-TZVPD basis with density fitting, in SMD's continuum of water at 25 °C, with SMD18's radii for Br and I and at least 2 Å for each metal. Elements past Kr have def2's scalar-relativistic core potentials, and there is no other relativity, no spin–orbit coupling and no counterpoise correction. The second continuum is C-PCM, with 1.2 times the van der Waals radii (1.32 Å for H, and at least 2.4 Å for metals) and no surface tensions. The values in a vacuum are on the same structures. There most ions with two or more negative charges don't bind their last electrons, which only the basis holds in. CCSD(T) is a composite estimate of its basis limit in a vacuum, with ωB97M-V's solvation energy added: Hartree–Fock in quadruple zeta, MP2's correlation extrapolated from triple and quadruple zeta (both by PySCF), and Psi4's DLPNO-CCSD(T) less its local MP2 in triple zeta, with its normal cut-offs, but for a tight one on pairs and looser ones on triples. The bases are jun-cc-pV(n+d)Z for H, B to F and Al to Cl, cc-pwCVnZ for the d block, and aug-cc-pwCVnZ less its highest diffuse shell for the heavier p block, with core potentials from Cu on. The d block's outer cores and the heavier p block's d shells are correlated, and other cores are frozen. On 14 small reactions of ours, the local approximation was 0.014 eV (0.6% of their mean size) from canonical CCSD(T) on average, and at most 0.04 eV (3%), and bound every complex a little too weakly.", "water": "With outer waters, a water molecule's chemical potential is the step from (H₂O)₁₂ to (H₂O)₁₃, by the means of about 16 searches of each. Without them, it's that of one molecule in the continuum, at 55.34 mol/L.", "properties": "Charges, spins and Wiberg's bond orders are of ωB97M-V's orbitals in SMD, in intrinsic atomic orbitals that are built on the free atoms' Hartree–Fock orbitals. The frontier levels are that calculation's too, where the lowest empty one is often a diffuse state, and the dipole is about the centre of mass.", "tests": "Of 464 species that were searched again with twice the starts, 13 came out over 14 kJ/mol lower with outer waters, which is 2.5 powers of ten in a constant, and 13 as much higher. The largest fall was 25 kJ/mol. Of 925 searches of outer waters on ions that had several, 1 ended over 25 kJ/mol above their middle one, or the lower of two. Such a stray is left out, but wouldn't be noticed in a complex with a ligand, which nearly always has only one. In 189 reactions with no outer waters, ωB97M-V/def2-QZVPPD was 2.9 kJ/mol from the main method on average (4.2% of their free energies' mean size). In 189 reactions with no outer waters, ωB97M-V by Psi4 was 0.9 kJ/mol from the main method on average (1.3% of their free energies' mean size).", "runs": "The runs below include those on rival forms, whose warnings needn't apply to the forms that are used."}, "results": [{"model": "with 12 outer waters", "equation": "[SiO₂(OH)₂]²⁻ + C₆H₅NO₂ ⇌ [SiO₂(C₆H₄NO₂)(OH)]²⁻ + H₂O", "known_error": "We found too few measured constants of this sort to check it. As a rough guide, this is the check of our binding constants. Against 553 binding constants that were measured, or follow from measured constants, ωB97M-V's values with 12 outer waters were 2.5 powers of ten off on average (50% of their mean size), with a mean error of +1.8.", "scatter": "Independent searches of one solute's outer waters scatter by about 6 kJ/mol, which here is a standard deviation of about 1.3 in the value.", "log₁₀ K of exchange": {"ωB97M-V": -8.9, "PBE0-D3(BJ)": -10.0, "r²SCAN-D4": -10.9, "CCSD(T)": -8.2}, "agreement": "The 4 methods agree in sign, and span 2.7, or 30% of ωB97M-V's value. They share the structures and the model of the water, whose errors aren't in that spread."}, {"model": "with no outer waters", "equation": "[SiO₂(OH)₂]²⁻ + C₆H₅NO₂ ⇌ [SiO₂(C₆H₄NO₂)(OH)]²⁻ + H₂O", "known_error": "We found too few measured constants of this sort to check it. As a rough guide, this is the check of our binding constants. Against 553 binding constants that were measured, or follow from measured constants, ωB97M-V's values with no outer waters were 9.3 powers of ten off on average (185% of their mean size), with a mean error of +9.3.", "log₁₀ K of exchange": {"ωB97M-V": -4.1, "PBE0-D3(BJ)": -3.9, "r²SCAN-D4": -3.7, "LC-ωPBE-D3(BJ)": -4.1, "CCSD(T)": -3.4}, "agreement": "The 5 methods agree in sign, and span 0.7, or 17% of ωB97M-V's value. They share the structures and the model of the water, whose errors aren't in that spread.", "in_another_continuum": {"ωB97M-V in C-PCM": -1.2}}], "free_energy's_parts_kJ_per_mol": {"ωB97M-V energy in a vacuum": -182.9, "ωB97M-V SMD solvation": 187.1, "B3LYP-D4 nuclear motion, with spin and symmetry": 19.0, "total with no outer waters": 23.2, "ωB97M-V change to the model with outer waters": 27.3, "total with 12 outer waters": 50.5}, "species": [{"species": "[SiO₂(OH)₂]²⁻", "spin": "singlet", "coordination_number": 4, "shape": "tetrahedral", "bonds_to_the_centre": [{"donor": "O", "B3LYP-D4_lengths_Å": [1.593, 1.598], "ωB97M-V_bond_orders": [1.0, 1.0]}, {"donor": "OH", "B3LYP-D4_lengths_Å": [1.719, 1.719], "ωB97M-V_bond_orders": [0.59, 0.59]}], "ωB97M-V_charges_e": {"Si": 1.77, "OH, on average": -0.59, "O, on average": -1.3}, "most_positive_proton": {"on": "O", "ωB97M-V_charge_e": 0.391, "B3LYP-D4_bond_length_Å": 0.967}, "ωB97M-V_levels_eV": {"highest filled": -8.659, "lowest empty": 0.927}, "ωB97M-V_dipole_D": 7.81, "ωB97M-V_SMD_solvation_energy_kJ_per_mol": -1032.9, "CCSD_T1_diagnostic": 0.0175, "B3LYP-D4_zero_point_energy_kJ_per_mol": 88.7, "symmetry_number": 2, "searched": {"relaxations by the learned potential": 264, "constitutions ranked by DFT": 9, "forms that DFT began to relax": 7}, "its_clusters_with_outer_waters": [{"hydrogen_bonds_given_to_the_outer_waters": 2, "hydrogen_bonds_taken_from_them": 8, "ωB97M-V_charge_on_them_e": -0.68, "B3LYP-D4_bonds_to_the_centre_Å": {"O": [1.605, 1.613], "OH": [1.678, 1.679]}, "ωB97M-V_chemical_potential_less_that_with_no_outer_waters_kJ_per_mol": -88.7}, {"hydrogen_bonds_given_to_the_outer_waters": 2, "hydrogen_bonds_taken_from_them": 8, "ωB97M-V_charge_on_them_e": -0.65, "B3LYP-D4_bonds_to_the_centre_Å": {"O": [1.605, 1.615], "OH": [1.678, 1.683]}, "ωB97M-V_chemical_potential_less_that_with_no_outer_waters_kJ_per_mol": -84.2}, {"hydrogen_bonds_given_to_the_outer_waters": 2, "hydrogen_bonds_taken_from_them": 8, "ωB97M-V_charge_on_them_e": -0.67, "B3LYP-D4_bonds_to_the_centre_Å": {"O": [1.61, 1.61], "OH": [1.667, 1.688]}, "ωB97M-V_chemical_potential_less_that_with_no_outer_waters_kJ_per_mol": -87.5}]}, {"species": "C₆H₅NO₂", "spin": "singlet", "the_ligands'_movable_protons_are_on": {"ring N": 1}, "most_positive_proton": {"on": "N", "ωB97M-V_charge_e": 0.381, "B3LYP-D4_bond_length_Å": 1.028}, "ωB97M-V_most_negative_donor's_charge_e": -0.73, "ωB97M-V_levels_eV": {"highest filled": -10.221, "lowest empty": -0.222}, "ωB97M-V_dipole_D": 16.2, "ωB97M-V_SMD_solvation_energy_kJ_per_mol": -129.1, "CCSD_T1_diagnostic": 0.0158, "B3LYP-D4_zero_point_energy_kJ_per_mol": 273.9, "symmetry_number": 1, "searched": {"relaxations by the learned potential": 352, "constitutions ranked by DFT": 4, "forms that DFT began to relax": 4}, "its_clusters_with_outer_waters": [{"hydrogen_bonds_given_to_the_outer_waters": 1, "hydrogen_bonds_taken_from_them": 3, "ωB97M-V_charge_on_them_e": -0.12, "ωB97M-V_chemical_potential_less_that_with_no_outer_waters_kJ_per_mol": 2.3}, {"hydrogen_bonds_given_to_the_outer_waters": 1, "hydrogen_bonds_taken_from_them": 4, "ωB97M-V_charge_on_them_e": -0.17, "ωB97M-V_chemical_potential_less_that_with_no_outer_waters_kJ_per_mol": 5.0}, {"hydrogen_bonds_given_to_the_outer_waters": 1, "hydrogen_bonds_taken_from_them": 3, "ωB97M-V_charge_on_them_e": -0.11, "ωB97M-V_chemical_potential_less_that_with_no_outer_waters_kJ_per_mol": -0.5}]}, {"species": "[SiO₂(C₆H₄NO₂)(OH)]²⁻", "spin": "singlet", "coordination_number": 4, "shape": "distorted tetrahedral", "bonds_to_the_centre": [{"donor": "ring N of C₆H₄NO₂", "B3LYP-D4_lengths_Å": [1.947], "ωB97M-V_bond_orders": [0.39]}, {"donor": "O", "B3LYP-D4_lengths_Å": [1.576, 1.578], "ωB97M-V_bond_orders": [1.05, 1.05]}, {"donor": "OH", "B3LYP-D4_lengths_Å": [1.681], "ωB97M-V_bond_orders": [0.65]}], "ωB97M-V_charges_e": {"Si": 1.76, "C₆H₄NO₂": -0.66, "O, on average": -1.25, "OH": -0.59}, "most_positive_proton": {"on": "O", "ωB97M-V_charge_e": 0.381, "B3LYP-D4_bond_length_Å": 0.982}, "ωB97M-V_levels_eV": {"highest filled": -9.001, "lowest empty": 0.449}, "ωB97M-V_dipole_D": 22.7, "ωB97M-V_SMD_solvation_energy_kJ_per_mol": -944.1, "CCSD_T1_diagnostic": 0.0175, "B3LYP-D4_zero_point_energy_kJ_per_mol": 302.0, "symmetry_number": 1, "searched": {"relaxations by the learned potential": 220, "constitutions ranked by DFT": 8, "forms that DFT began to relax": 9}, "B3LYP-D4_harmonic_wavenumbers_cm⁻¹": "73 88 98 141 175 217 228 253 281 354 366 376 411 440 469 574 628 668 702 753 760 786 828 836 926 945 1015 1046 1052 1053 1073 1107 1119 1157 1200 1288 1324 1414 1456 1509 1607 1623 1662 3204 3222 3225 3235 3519", "B3LYP-D4_atoms_Å": "Si 0.000 0.000 0.000; N -1.583 1.069 -0.377; C -2.282 0.766 -1.492; C -3.395 1.492 -1.893; C -3.794 2.584 -1.120; C -3.062 2.905 0.021; C -1.961 2.126 0.383; C -1.221 2.479 1.675; O -0.761 3.641 1.744; O -1.208 1.607 2.585; H -1.906 -0.087 -2.056; H -3.930 1.203 -2.798; H -4.663 3.181 -1.405; H -3.338 3.754 0.647; O 1.104 1.092 0.280; O -0.553 -0.765 1.391; O 0.084 -1.039 -1.182; H -0.806 -0.083 2.051", "its_clusters_with_outer_waters": [{"hydrogen_bonds_given_to_the_outer_waters": 1, "hydrogen_bonds_taken_from_them": 10, "ωB97M-V_charge_on_them_e": -0.75, "B3LYP-D4_bonds_to_the_centre_Å": {"ring N of C₆H₄NO₂": [1.924], "O": [1.581, 1.588], "OH": [1.65]}, "ωB97M-V_chemical_potential_less_that_with_no_outer_waters_kJ_per_mol": -66.2}], "the_first_cluster's_B3LYP-D4_atoms_Å": "Si 0.000 0.000 0.000; N -1.590 0.847 -0.674; C -1.925 0.562 -1.955; C -2.965 1.200 -2.613; C -3.672 2.197 -1.943; C -3.326 2.497 -0.627; C -2.297 1.793 -0.005; C -2.064 2.051 1.477; O -1.630 3.180 1.810; O -2.417 1.123 2.247; H -1.309 -0.193 -2.439; H -3.197 0.922 -3.642; H -4.485 2.734 -2.436; H -3.860 3.261 -0.062; O 0.839 1.190 0.633; O -0.580 -1.066 1.117; O 0.559 -0.748 -1.276; H -0.408 -0.902 2.083; O 0.460 3.738 0.002; H -0.352 3.883 0.526; H 0.654 2.781 0.215; O -1.805 1.053 4.891; H -2.132 1.118 3.960; H -1.209 1.825 4.950; O -4.072 -4.129 0.015; H -3.112 -3.897 0.085; H -4.079 -5.064 -0.236; O 3.253 1.630 -0.456; H 2.367 1.457 -0.026; H 3.412 2.576 -0.322; O 1.859 0.956 -2.847; H 1.343 0.275 -2.320; H 2.499 1.281 -2.179; O 1.719 1.398 3.110; H 1.397 1.330 2.163; H 1.165 2.105 3.503; O -1.404 -3.536 0.192; H -1.036 -3.451 -0.720; H -1.157 -2.679 0.611; O 0.078 -0.717 3.723; H -0.618 -0.234 4.222; H 0.763 -0.016 3.577; O 0.171 3.207 -2.733; H 0.212 3.442 -1.778; H 0.737 2.405 -2.807; O -0.158 3.255 4.116; H 0.035 4.171 4.364; H -0.729 3.308 3.308; O -0.314 -2.972 -2.287; H 0.048 -2.102 -1.909; H 0.467 -3.505 -2.495; O -3.924 -0.966 1.272; H -4.836 -0.650 1.340; H -3.378 -0.221 1.615"}], "run_times": ["a search by a learned potential (OrbMol-v2, with a cheap continuum), with single points by B3LYP-D4 in C-PCM water in PySCF, 3 runs (3 to 14 atoms): 18 to 163 s each on 8 vCPUs (AMD EPYC, Intel Xeon).", "relaxation of the likeliest forms by B3LYP-D4 in C-PCM water, in PySCF, 5 runs (3 to 14 atoms): 17 to 113 s each on 4 vCPUs (AMD EPYC).", "a search by a learned potential (OrbMol-v2, with a cheap continuum), with single points and forces by B3LYP-D4 in C-PCM water in PySCF, 2 runs (13 to 14 atoms): 115 to 185 s each on 8 vCPUs (AMD EPYC).", "vibrations by B3LYP-D4 in C-PCM water, in PySCF, 3 runs (3 to 14 atoms): 5 to 304 s each on 4 vCPUs (AMD EPYC, Intel Xeon).", "def2-TZVPD single points in PySCF, in four functionals in SMD water, and in ωB97M-V also in C-PCM and a vacuum, 5 runs (3 to 18 atoms): 11 to 749 s each on 4 vCPUs (AMD EPYC).", "a search for forms with more bound waters by a learned potential (OrbMol-v2, with a cheap continuum), with single points by B3LYP-D4 in C-PCM water in PySCF, 2 runs (13 to 24 atoms): 33 to 124 s each on 8 vCPUs (AMD EPYC, Intel Xeon).", "a search of outer waters by a learned potential (OrbMol-v2, with a cheap continuum), 7 runs (43 to 54 atoms): 617 to 1,351 s each on 32 vCPUs (AMD EPYC, Intel Xeon).", "relaxation with outer waters by B3LYP-D4 in C-PCM water, in PySCF, 7 runs (43 to 54 atoms): 646 to 1,100 s each on 16 vCPUs (AMD EPYC, Intel Xeon).", "vibrations with outer waters by B3LYP-D4 in C-PCM water, in PySCF, 11 runs (43 to 54 atoms): 1,155 to 2,232 s each on 32 vCPUs (AMD EPYC).", "def2-TZVPD single points in PySCF, in three functionals in SMD water, 6 runs (43 to 50 atoms): 539 to 937 s each on 16 vCPUs (AMD EPYC, Intel Xeon).", "a search by a learned potential (OrbMol-v2, with a cheap continuum), with single points and forces by B3LYP-D4 in C-PCM water in PySCF (24 atoms): 483 s on 16 vCPUs (Intel Xeon).", "relaxation of the likeliest forms by B3LYP-D4 in C-PCM water, in PySCF (24 atoms): 565 s on 8 vCPUs (Intel Xeon).", "vibrations by B3LYP-D4 in C-PCM water, in PySCF (18 atoms): 309 s on 16 vCPUs (AMD EPYC).", "def2-TZVPD single points in PySCF, in three functionals in SMD water (54 atoms): 674 s on 32 vCPUs (AMD EPYC)."]}